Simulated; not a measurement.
{"formula": "SrAlAs", "space_group": "Pnma", "property": "plasma frequency and Fermi velocity", "method": {"name": "r²SCAN+rVV10", "program": "The DFT code and BoltzTraP2 26.3.1", "known_error": "In our tests on 28 metals, its plasma frequencies missed the measured ones by 13% in the median and were mostly too high, most of all in the magnets Fe and FeSn, at 1.7 and 2.6 times the measured."}, "notes": ["BoltzTraP2 interpolated the bands from 5460 irreducible k-points. The sums over the Fermi surface are at 300 K, without spin–orbit coupling. The plasma frequency is Drude's, unscreened. All electrons are taken to have one mean free path λ, which isn't calculated. Correlations that make electrons heavier are left out."], "caution": "Some of these results are doubtful; see the notes after them.", "structure": {"cell": {"a": 7.415, "b": 4.719, "c": 8.899}, "sites": [["Sr", "4c", 0.1288, 0.25, 0.1647], ["Al", "4c", 0.4915, 0.25, 0.924], ["As", "4c", 0.163, 0.25, 0.8207]], "relaxed_in": "r²SCAN+rVV10", "starting_structure": "a calculated one from the Alexandria database"}, "values": {"plasma_frequency_eV": 0.91, "rms_fermi_velocity_1e5_m_per_s": 3.64, "resistivity_times_mean_free_path_1e-16_ohm_m2": 233, "lowest_plasma_frequency_eV": 0.74, "highest_plasma_frequency_eV": 1.15, "resistivity_times_mean_free_path_along_best_axis_1e-16_ohm_m2": 154, "resistivity_times_mean_free_path_along_worst_axis_1e-16_ohm_m2": 327}, "ground_state": {"method": "r²SCAN+rVV10", "program": "dft", "energy_above_hull_meV_per_atom": 62, "magnetic_order": "none"}, "notes_on_the_results": {"notes": ["The plasma frequency is 1.15 eV along b, 0.79 along a and 0.74 along c, with a root mean square of 0.91. On their own k-mesh, these sums have 0.063 states per eV and atom at the Fermi level.", "The resistivity times λ is 154 × 10⁻¹⁶ Ω m² along b, 299 along a and 327 along c, with a harmonic mean of 233.", "In this method it has few carriers, whose number rests on a slight overlap of the bands, so these figures are only rough.", "The remaining notes are on the crystal's structure and ground state.", "The ground state's bands, in r²SCAN+rVV10, touch or overlap only slightly, and that functional can close a real gap."]}, "run_times": {"this_property": ["r²SCAN+rVV10 single point with band energies, 13 runs (12 atoms, 144 k-points): from 8 s (bands at 128 k-points) to 80 s (bands at 1,820 k-points) on 16 vCPUs, summing to 6.6 min.", "BoltzTraP2, band interpolation and Boltzmann transport, 5 runs (12 atoms, 4 bands): from 2 s (54 irreducible k-points) to 19 s (2,056 irreducible k-points) on 4 vCPUs, summing to 30 s.", "BoltzTraP2, band interpolation and Boltzmann transport (12 atoms, 4 bands, 5,460 irreducible k-points): 85 s on 32 vCPUs (Intel Xeon).", "Together these used 2.6 vCPU-hours."]}}